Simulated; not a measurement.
{"step": "CNH* → CN* + H*", "face": "Ru(10-11)", "about": "Part of a network of reactions for the thermal atomic layer deposition of Ru on itself. The slab was cut from the crystal at rev-vdW-DF2's lattice (a = 2.711, c = 4.276 Å), and is 6.5 Å thick, with its lowest 50% of atoms held. In rev-vdW-DF2 its surface energy is 10% above that of the lowest face that was tried, (0001). In rev-vdW-DF2's tests of this slab with Cl, CO and an adatom, a finer k-mesh than the energies' moved an energy of adsorption by up to 0.02 eV (1.0%), a wider cell (where the site was the same) by 0.008 eV (0.4%), and more held layers by 0.09 eV (4.8%), where the percentages are of those energies' mean size.", "method": "Plane-wave PAW DFT in our DFT code. rev-vdW-DF2 made the structures and vibrations, from starts that learned potentials proposed, and r²SCAN+rVV10, optB88-vdW and RPBE are single points on those structures. optB88-vdW is close kin to rev-vdW-DF2, so their agreement shows little, and RPBE has no dispersion, so it binds large fragments too weakly. A star marks what is adsorbed. Each fragment is alone in its cell on a clean face, where a film that grows is crowded and rough. Energies are electronic, with no zero-point energy unless they say so. The slab is Ru56, with its lowest 28 atoms held, in a cell of 0.93 nm² by 22.5 Å, with a dipole correction. Its k-mesh is 2×2 shifted for structures and 3×3 for energies, which are extrapolated from a Gaussian smearing of 0.2 eV. Each energy had a search for lower electronic states. rev-vdW-DF2's also tested for a magnet, and the other methods have spin only where it found one. Wavenumbers are with the slab held still, so by the reduced mass the stretch of a bond to one of its atoms is too low, by up to about half where that atom is much the lighter. Reactants and products are each at their lowest found, and apart, from runs that aren't among those timed here. Atoms count as bonded within 1.22 times the sum of their covalent radii plus 0.1 Å, and hollows of different stacking aren't told apart.", "search": "The learned potential PET-MAD began 18 scans and 40 guesses with the bonds half made, and refined the lowest, which it also tried at 24 other places. Another learned potential climbed from 32 copies of the lowest tops. DFT tried 3 of the lowest paths, and a lower one may exist. Moves between sites and conformers are taken to be faster than the step. One calculator jumped between all these structures, which is the likely cause of any warning on its trajectory's energy.", "known_errors": ["Against 15 barriers of small molecules on Ru, Rh, Ir and NiAl, derived from measurements (three are those of functionals that match molecular beams, one of them RPBE), the mean absolute error was 0.41 eV (46% of the mean size) in rev-vdW-DF2, 0.50 (55%) in r²SCAN+rVV10, 0.35 (39%) in optB88-vdW and 0.16 (18%) in RPBE. On average rev-vdW-DF2 put the 7 from the gas 0.56 eV (77%) too low, the 5 splittings on the surface 0.29 eV (31%) too low and the 3 recombinations 0.28 eV (22%) too high. In rev-vdW-DF2, 29 differences between them of over 0.2 eV (0.87 on average) were 58% off, and 86% had the right sign. So rev-vdW-DF2 missed our pass mark (0.2 eV and 25%, with differences under 50% off and 85% right in sign). RPBE met it. Trends between faces are barely tested. No measured case had a halogen, a precursor or a large ligand, or was on Mo or a silicide.", "A random 162 steps were searched again on PET-MAD alone, about three times as hard and from another seed. In rev-vdW-DF2 its top was over 0.1 eV lower (about 14% of a typical barrier) in 24, and that much higher in 11. Only 10 of the lower ones were converged saddles that lead to the products, and those were at most 0.5 eV lower.", "As a test of the program alone, VASP made r²SCAN+rVV10 single points on the same structures for 1099 steps of smaller fragments without spin. Its barriers differed from our DFT code's by a mean 0.004 eV (0.6% of their mean size), and by at most 0.03."], "outcome": "The top is a saddle that was converged on DFT's forces, with a negative curvature along its mode. DFT relaxations from its two sides gave the structures before and after it. Those could stop at 0.05 eV/Å, so either may be a shelf and no true minimum.", "top_above_the_reactants_eV": {"rev-vdW-DF2": 0.76, "r²SCAN+rVV10": 0.75, "optB88-vdW": 0.77, "RPBE": 0.74, "range": "0.03 eV, 4% of their mean size (0.02 eV without RPBE)"}, "reaction_energy_eV": {"rev-vdW-DF2": -0.28, "r²SCAN+rVV10": -0.38, "optB88-vdW": -0.28, "RPBE": -0.28, "range": "0.10 eV, 33% of their mean size (0.10 eV without RPBE)", "signs": "agree"}, "rates": {"about": "By transition-state theory, at kT/h over the highest in free energy of the top and the two sides, with no tunnelling, diffusion or count of equivalent paths. Where two fragments meet, a constant is per site, and is to be multiplied by both coverages. The adsorbate's atoms vibrate harmonically on a rigid slab, with imaginary modes and those under 50 cm⁻¹ raised to that, which understates the entropy of what is loosely bound.", "°C": [200, 300, 400], "forward": {"rev-vdW-DF2_zero_point_change_to_the_top_eV": -0.16, "rev-vdW-DF2_prefactor_over_the_top_at_300_°C_per_s": "1.0e+13", "log10_rate_constant_per_s": {"rev-vdW-DF2": [6.6, 7.8, 8.6], "r²SCAN+rVV10": [6.7, 7.8, 8.7], "optB88-vdW": [6.4, 7.6, 8.5], "RPBE": [6.7, 7.9, 8.7], "range": [0.3, 0.3, 0.2], "range_without_RPBE": [0.3, 0.2, 0.2]}}, "backward": {"rev-vdW-DF2_zero_point_change_to_the_top_eV": -0.03, "rev-vdW-DF2_prefactor_over_the_top_at_300_°C_per_s": "1.2e+13", "log10_rate_constant_per_s": {"rev-vdW-DF2": [2.3, 4.2, 5.6], "r²SCAN+rVV10": [1.3, 3.4, 4.9], "optB88-vdW": [2.1, 4.1, 5.5], "RPBE": [2.4, 4.3, 5.7], "range": [1.1, 0.9, 0.8], "range_without_RPBE": [1.0, 0.8, 0.7]}}}, "in_rev-vdW-DF2": {"apart": {"CNH*": "C to 4 Ru; N to 2 Ru", "CN*": "C to 4 Ru; N to 2 Ru", "H*": "H to 3 Ru"}, "along_the_path": {"before": {"eV_against_the_top_on_the_structures_mesh": -0.76, "parting_N2–H3_Å": 1.02, "bonded": "C to 4 Ru; N to 2 Ru"}, "top": {"eV_against_the_top_on_the_structures_mesh": 0.0, "parting_N2–H3_Å": 1.48, "bonded": "C to 4 Ru; N to 2 Ru; H to 1 Ru"}, "after": {"eV_against_the_top_on_the_structures_mesh": -0.93, "parting_N2–H3_Å": 2.68, "bonded": "C to 4 Ru; N to 2 Ru; H to 3 Ru"}}, "at_the_top": {"bonds_to_the_slab_Å": {"C1–Ru(s)": [2.06, 2.06, 2.31, 2.33], "N2–Ru(s)": [2.1, 2.23], "H3–Ru(s)": [1.71]}, "own_bonds_Å": {"C1–N2": 1.31}, "bader_charge_e": -0.78, "bader_charges_e": {"C1": 0.12, "N2": -0.99, "H3": 0.1}, "work_function_eV": {"clean": 5.2, "with_it": 5.29}, "d_band_centre_of_the_bonded_atoms_when_clean_eV": -1.38, "largest_move_of_a_slab_atom_Å": 0.13, "wavenumbers_cm-1": "1136i 257 330 348 378 398 539 1304 1664", "structure_Å": "C1 0.00 0.00 0.91; N2 -0.03 -1.14 1.55; H3 1.22 -1.94 1.44; Ru(s) 1.25 1.17 -0.22; Ru(s) 1.25 -1.58 -0.23; Ru(s) -1.42 1.22 0.06; Ru(s) -1.47 -1.62 0.11"}}, "run_times": ["a search for a fragment's poses with the learned potential PET-MAD (59 atoms): 239 s on 16 vCPUs (Intel Xeon).", "a search for a step's saddles with the learned potential PET-MAD (59 atoms): 697 s on 16 vCPUs (Intel Xeon).", "rev-vdW-DF2 search for a saddle and its ends in our DFT code, with the learned potential PET-MAD choosing the steps (59 atoms): 573 s on 16 vCPUs (AMD EPYC).", "rev-vdW-DF2 relaxation of a slab in our DFT code (56 atoms): 27 s on 16 vCPUs (AMD EPYC).", "rev-vdW-DF2 single point on a slab in our DFT code, with a search for lower electronic states, 3 runs (56 to 59 atoms): 19 to 351 s each on 16 vCPUs (AMD EPYC, Intel Xeon).", "r²SCAN+rVV10 single point on a slab in our DFT code, with a search for lower electronic states, 2 runs (56 to 59 atoms): 134 to 190 s each on 16 vCPUs (AMD EPYC, Intel Xeon).", "optB88-vdW single point on a slab in our DFT code, with a search for lower electronic states, 2 runs (56 to 59 atoms): 45 to 53 s each on 16 vCPUs (AMD EPYC).", "RPBE single point on a slab in our DFT code, with a search for lower electronic states, 2 runs (56 to 59 atoms): 27 to 65 s each on 16 vCPUs (AMD EPYC, Intel Xeon).", "searches for saddles and their ends with a learned potential, and not DFT (59 atoms): 12 s on one shared H100.", "rev-vdW-DF2 force constants of an adsorbate by finite differences in our DFT code (59 atoms): 584 s on 16 vCPUs (Intel Xeon)."]}